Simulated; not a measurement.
{"formula": "ScTiIn", "space_group": "Cmcm", "property": "orbital make-up of the electronic states", "method": {"name": "r²SCAN, with Löwdin's projections of the states", "program": "our DFT code", "known_error": "In our tests on 61 crystals, our DFT code and VASP agreed within 0.05 eV on a centre and 1 point on a share nine times in ten, but another choice of orbitals often changes a share by 10 to 60% of itself, and typically moves a centre by 0.1 eV, or by 0.3 for an early metal's d and 0.7 for a metal's p."}, "notes": ["Our DFT code projects the states on free atoms' orbitals, made orthogonal by Löwdin's method, and our own script averages over energy, so counts and shares are approximate.", "A shell's centre is the mean energy of the middle 80% of its filled states, over all its element's atoms, and its marks are the means around their 10% and 90% points. Its count includes its share of the bonds, so a formally empty shell has one too.", "Energies are from the Fermi level, and states are counted down to −17 eV. A shell may have gaps between its marks, so its centre is a mean and needn't be a level. Weight in a distant band can pull a mark far out, and the centre too.", "Densities of states are of both spins, and are converged to about 5%, except beside narrow peaks and in dips. Those at the Fermi level are averaged over about 0.1 eV, so beside a steep edge they take in its tail.", "The rest of the states lies in shells that aren't named, such as most elements' outer s, or in no orbital, as between the atoms. Most metals' empty p shells aren't projected on, so their neighbours' counts and shares take in part of that weight.", "The d shell of Sc is wide enough to take in part of the neighbours' states, so its weight in the filled states and at the Fermi level can be too high.", "These states are calculated without spin–orbit coupling, which would split In 5p.", "The remaining notes are on the crystal's structure and ground state.", "A non-collinear magnetic order, of which none was calculated, may be lower.", "r²SCAN can give a metal moments that are too large, or that the real one lacks, and can choose the wrong order."], "caution": "The crystal's structure or ground state is in some doubt; see the notes after the results.", "values": {"filled_shells": {"Sc 3d": {"electrons_per_atom": 1.9, "centre_eV": -1.3, "lower_mark_eV": -4.3, "upper_mark_eV": -0.3}, "Ti 3d": {"electrons_per_atom": 2.9, "centre_eV": -0.98, "lower_mark_eV": -2.7, "upper_mark_eV": -0.3}, "In 5s": {"electrons_per_atom": 1.2, "centre_eV": -5.93, "lower_mark_eV": -7.4, "upper_mark_eV": -3.1}, "In 5p": {"electrons_per_atom": 2.7, "centre_eV": -2.14, "lower_mark_eV": -4.8, "upper_mark_eV": -0.7}}, "states_at_the_fermi_level_per_eV_per_atom": 0.53, "mean_states_per_eV_per_atom_in_ranges_from_the_fermi_level": {"−1.5 to 0 eV": 1.03, "−0.3 to 0 eV": 0.7, "0 to 0.3 eV": 0.6, "0 to 1.5 eV": 0.84}, "shares_at_the_fermi_level_percent": {"Ti 3d": 44, "Sc 3d": 35, "In 5p": 12, "In 5s": 1, "the rest": 8}, "states_at_the_fermi_level_per_eV_per_atom_of_its_element": {"Sc 3d": 0.56, "Ti 3d": 0.71, "In 5s": 0.017, "In 5p": 0.19}}, "structure": {"cell": {"a": 3.426, "b": 15.218, "c": 4.809}, "sites": [["Sc", "4c", 0, 0.0759, 0.25], ["Ti", "4c", 0, 0.7388, 0.25], ["In", "4c", 0, 0.3924, 0.25]], "relaxed_in": "r²SCAN", "starting_structure": "a calculated one from the Alexandria database"}, "ground_state": {"method": "r²SCAN", "program": "our DFT code", "energy_above_hull_meV_per_atom": 31, "magnetic_order": "antiferromagnetic"}, "notes_on_the_results": {"notes": ["Within 1.5 eV of the Fermi level the density of states, per eV and atom and averaged over about 0.1 eV, is highest (1.71) at −0.80 eV. It stays above half of that from −1.23 to −0.23 eV. Within 1.5 eV of the Fermi level it is lowest (0.52) at −1.45 eV.", "The remaining notes are on the crystal's structure and ground state.", "In its magnetic order, a distortion strains the crystal by up to 0.5% and shifts atoms by up to 0.06 Å, which is averaged out in the structure that is given."]}, "run_times": {"this_property": ["Our DFT code, r²SCAN single point with density of states (12 atoms, 240 k-points, 1,260-point k-mesh for the density of states, spin-polarised): 63 s on 16 vCPUs (AMD EPYC)."]}}